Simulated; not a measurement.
{"material": "amorphous SiO₂/largely crystalline HfO₂ with an oxide layer of 50% Nd and 50% Sc", "family": "dipole layers between amorphous silica and largely crystalline hafnia", "design": {"dopant": "Sc", "codopant": "Nd", "share": 50}, "added_cations_1e14_per_cm2": {"Nd": 3.63, "Sc": 3.63}, "method": "Learned potentials made this structure. NEP89 quenched the two films, and PET-MAD relaxed them, and then, with every mass set to 25 u, melted the middle of the stack at 5000 K, held it at 3200 K for 4.5 ps, cooled it to 1400 K in 9 ps and then to 100 K, and relaxed it. r²SCAN in our DFT code at 500 eV (PAW, Γ point, dipole correction) then relaxed it for up to 12 steps, towards 0.12 eV/Å. Atoms tagged 0 stayed where the potentials put them, and those tagged 2 moved as one body. The undoped stacks' and crystalline oxides' values were calculated beforehand in our DFT code, with the same PAW files. A threshold shift is the vacuum step of a blank, which is the same stack with a layer of HfO₂, less this stack's. The learned potential is poor for open 4f shells, so it melted La in place of Nd, and only the DFT relaxation tells the two apart. There Nd is trivalent, with its 4f electrons held in the core, so their levels are left out of the gap.", "check_against_measurements": "This method missed its check: for six elements, differences between mean shifts were 0.32 V off, where 0.25 was allowed and predicting no change gives 0.44. That supports a large change's direction, and not its size. The other quantities are unchecked. No measured shift was compared for Nd. Measured with Sc alone, in other stacks: −0.05 V for a whole film of its oxide, with fixed charge taken out (Adachi et al., ECS Transactions 11(4), 157, 2007).", "limits": "There is no silicon channel, gate metal or fixed charge, and the layer was put at the interface by hand. The potentials have no explicit long-range electrostatics. PET-MAD's energies favour large dipoles more than r²SCAN's do, so it probably exaggerates differences between layers. The slab's free faces can set its gap. The melt's height is fixed by an assumed volume for each oxide, which the added thickness mostly repeats.", "note": "This is one small glass. Its step scatters from glass to glass by 0.6 to 1.2 V, depending on the layer, so only the mean of many is a prediction. A state's shares are as our DFT code divides it among the atoms, and another division would give other shares.", "caution": "Some of these results are doubtful; see the notes after them.", "zero_of_the_shifts": "The blank only adds HfO₂ to HfO₂, which should shift nothing, yet its vacuum step lies 0.26 ± 0.05 V from that of the stack with no layer, for an unknown cause. So the zero of these shifts is unsure by about that much, and those from the blank were mostly more negative than the measured ones.", "threshold_shift_of_all_cells_V": {"mean": -0.433, "standard_error": 0.063, "cells": 128, "mean_from_the_stack_with_no_layer": -0.168}, "r2SCAN": {"vacuum_step_hafnia_less_silica_eV": -0.173, "slab_gap_eV": 3.788, "highest_filled_state_shares": {"O": 0.94, "Si": 0.0, "Hf": 0.03, "Sc": 0.01, "Nd": 0.0}, "lowest_empty_state_shares": {"O": 0.61, "Si": 0.37, "Hf": 0.0, "Sc": 0.0, "Nd": 0.01}, "threshold_shift_V": -0.793, "largest_force_left_eV_per_angstrom": 0.104, "dopants": {"Nd": {"effective_coordination_number": 5.29, "oxygen_bond_angstrom": 2.382, "share_of_its_oxygens_on_Si": 0.76, "share_of_its_oxygens_on_Hf": 0.19}, "Sc": {"effective_coordination_number": 5.04, "oxygen_bond_angstrom": 2.082, "share_of_its_oxygens_on_Si": 0.47, "share_of_its_oxygens_on_Hf": 0.53}}, "Si_O_Si_bridges": 39, "oxygens_on_one_Si": 17, "O_O_bonds": 0}, "HSE06_on_that_structure": {"vacuum_step_hafnia_less_silica_eV": -0.226, "slab_gap_eV": 4.77}, "structure_from_the_learned_potentials": {"cell_angstrom": [10.5, 10.5, 29.0], "elements": "O Si Si Si O O O Si O O O O O O O Si O O Si Si O O Si O O Si O O Si O Si O Si O Si O O O Si O O O O O Si Si O O O Si O O O O Si O O Si O O O O O Si O Si O Si Si Si O O O O Hf O O O Hf Hf O Hf O Hf Hf O O Hf O O O O Hf O O O O Hf Hf O O O Hf O O Hf O O O O Hf O Hf Hf O O Hf Hf Hf O O O O O O O O O Hf O O Hf Hf Hf Hf O O O O Hf O O O O Sc Nd O Sc O O Nd Sc Nd O O O O O O Nd Sc O O O", "tags": "00010101100101010011101101110001011110000001000010010101011110101100010112121211111222221212111212222222112122211212121121221211112122121122211111111111111111111111", "positions_angstrom": [[7.743, 0.365, 5.531], [9.655, 6.299, 8.15], [7.18, 1.645, 6.406], [8.218, 6.567, 10.803], [1.966, 5.513, 5.733], [5.219, 3.785, 11.221], [10.245, 7.582, 7.365], [2.401, 9.32, 10.271], [2.772, 0.189, 11.004], [6.762, 8.245, 5.337], [7.498, 1.3, 7.984], [9.962, 4.013, 12.637], [8.402, 5.485, 7.499], [0.754, 1.779, 11.028], [0.429, 5.288, 8.072], [9.758, 10.24, 13.1], [3.124, 0.401, 6.758], [3.268, 7.054, 7.496], [9.607, 5.421, 13.334], [5.578, 3.042, 12.683], [6.604, 9.412, 12.741], [9.973, 4.476, 5.78], [5.592, 5.346, 10.906], [5.362, 6.106, 12.316], [5.882, 6.712, 7.324], [4.747, 5.634, 13.797], [7.301, 7.883, 10.725], [7.189, 10.354, 10.13], [1.796, 0.036, 7.628], [5.55, 1.588, 6.207], [4.544, 6.226, 8.082], [2.228, 8.037, 11.097], [3.195, 3.532, 8.174], [9.348, 6.656, 9.675], [0.072, 1.705, 16.441], [9.15, 1.2, 13.28], [5.599, 6.432, 14.861], [1.057, 1.199, 8.522], [6.973, 10.341, 8.533], [4.412, 6.795, 5.197], [4.245, 4.676, 7.7], [9.366, 8.758, 5.345], [4.045, 2.17, 8.283], [5.196, 1.516, 12.724], [7.913, 9.271, 5.926], [8.308, 4.665, 6.102], [7.144, 5.593, 5.298], [2.264, 9.379, 8.673], [7.169, 3.264, 12.963], [2.872, 6.86, 5.918], [5.365, 10.351, 8.175], [4.801, 6.134, 9.7], [7.734, 9.245, 7.574], [2.355, 2.054, 13.09], [6.051, 6.814, 5.712], [9.972, 3.153, 9.433], [7.751, 3.126, 6.076], [7.474, 9.347, 11.41], [9.28, 0.678, 16.608], [8.886, 6.508, 12.279], [0.9, 5.755, 18.043], [1.903, 3.441, 7.162], [3.161, 5.876, 13.788], [0.908, 4.65, 6.639], [2.29, 3.445, 9.565], [1.766, 1.024, 12.067], [0.64, 10.018, 6.656], [0.274, 8.526, 6.165], [4.538, 0.976, 7.325], [0.915, 2.501, 9.526], [1.712, 7.989, 5.527], [0.488, 6.036, 13.881], [6.344, 9.393, 18.214], [2.183, 5.816, 21.981], [7.309, 0.032, 16.775], [10.156, 2.321, 21.775], [9.057, 9.6, 11.742], [2.184, 9.317, 21.984], [4.895, 2.473, 19.672], [4.64, 5.922, 19.667], [6.824, 3.982, 16.285], [10.079, 5.743, 19.527], [0.54, 9.056, 18.138], [3.649, 9.315, 23.382], [6.314, 0.572, 22.28], [7.429, 2.324, 21.982], [4.901, 5.822, 21.798], [6.314, 7.57, 22.28], [3.573, 4.151, 19.838], [4.944, 0.569, 23.754], [6.124, 4.141, 20.069], [7.76, 4.072, 23.798], [10.005, 9.501, 19.735], [8.602, 5.89, 18.06], [0.857, 4.028, 20.04], [7.426, 9.322, 21.985], [9.703, 9.12, 14.281], [3.649, 2.315, 23.382], [8.906, 2.321, 23.362], [10.198, 7.571, 23.729], [7.758, 0.573, 23.797], [10.154, 5.82, 21.775], [3.648, 5.816, 23.38], [4.901, 9.321, 21.799], [8.841, 7.778, 19.761], [10.131, 2.201, 19.657], [2.501, 7.565, 23.798], [10.155, 2.907, 15.443], [2.501, 4.066, 23.798], [4.944, 7.567, 23.755], [1.069, 0.566, 22.263], [6.073, 5.99, 18.196], [2.1, 7.607, 18.362], [1.069, 4.066, 22.26], [5.456, 0.585, 20.154], [2.501, 0.565, 23.803], [7.258, 4.311, 18.228], [8.906, 5.82, 23.362], [2.33, 4.124, 18.206], [8.864, 3.772, 19.372], [10.2, 4.067, 23.731], [6.425, 9.462, 15.415], [10.197, 0.57, 23.73], [4.944, 4.069, 23.756], [6.077, 7.633, 20.115], [4.902, 2.322, 21.799], [4.832, 3.943, 13.889], [6.77, 1.574, 15.511], [4.82, 9.254, 19.578], [0.882, 7.43, 20.084], [2.184, 2.314, 21.984], [7.438, 7.572, 18.414], [1.068, 7.567, 22.26], [8.905, 9.32, 23.362], [4.946, 2.713, 16.414], [7.428, 5.821, 21.983], [3.342, 5.927, 18.06], [8.899, 0.601, 19.31], [7.759, 7.57, 23.797], [6.314, 4.071, 22.281], [10.154, 9.32, 21.775], [8.425, 8.594, 16.836], [0.844, 0.564, 20.205], [6.208, 2.389, 18.105], [10.392, 9.293, 16.258], [1.984, 7.899, 13.633], [3.617, 9.428, 14.309], [5.296, 0.063, 14.096], [1.165, 0.578, 15.963], [3.102, 3.832, 16.253], [7.457, 7.612, 14.517], [8.061, 3.196, 14.853], [8.806, 2.546, 11.32], [3.522, 7.63, 19.909], [3.656, 2.333, 18.121], [0.605, 2.434, 17.834], [0.889, 10.293, 12.735], [7.209, 5.309, 10.559], [4.275, 1.032, 15.716], [1.782, 3.917, 14.288], [2.956, 10.041, 16.142], [1.69, 8.307, 16.033], [8.505, 5.275, 14.506], [3.456, 9.279, 18.016]]}, "structure_after_r2SCAN": {"cell_angstrom": [10.5, 10.5, 29.0], "elements": "O Si Si Si O O O Si O O O O O O O Si O O Si Si O O Si O O Si O O Si O Si O Si O Si O O O Si O O O O O Si Si O O O Si O O O O Si O O Si O O O O O Si O Si O Si Si Si O O O O Hf O O O Hf Hf O Hf O Hf Hf O O Hf O O O O Hf O O O O Hf Hf O O O Hf O O Hf O O O O Hf O Hf Hf O O Hf Hf Hf O O O O O O O O O Hf O O Hf Hf Hf Hf O O O O Hf O O O O Sc Nd O Sc O O Nd Sc Nd O O O O O O Nd Sc O O O", "tags": "00010101100101010011101101110001011110000001000010010101011110101100010112121211111222221212111212222222112122211212121121221211112122121122211111111111111111111111", "positions_angstrom": [[7.743, 0.365, 5.531], [9.655, 6.299, 8.15], [7.18, 1.645, 6.406], [8.167, 6.641, 10.721], [1.966, 5.513, 5.733], [5.147, 3.893, 11.135], [10.245, 7.582, 7.365], [2.466, 9.376, 10.263], [2.77, 0.297, 10.918], [6.762, 8.245, 5.337], [7.498, 1.3, 7.984], [9.898, 4.228, 12.496], [8.402, 5.485, 7.499], [0.715, 1.851, 10.996], [0.429, 5.288, 8.072], [9.764, 10.227, 12.868], [3.124, 0.401, 6.758], [3.268, 7.054, 7.496], [9.557, 5.621, 13.237], [5.568, 3.157, 12.572], [6.674, 9.402, 12.648], [9.973, 4.476, 5.78], [5.593, 5.428, 10.853], [5.436, 6.203, 12.254], [5.882, 6.712, 7.324], [4.753, 5.774, 13.713], [7.248, 7.944, 10.514], [7.171, 10.438, 10.119], [1.796, 0.036, 7.628], [5.55, 1.588, 6.207], [4.544, 6.226, 8.082], [2.375, 8.109, 11.115], [3.195, 3.532, 8.174], [9.373, 6.664, 9.672], [0.029, 1.913, 16.163], [9.132, 1.179, 12.981], [5.552, 6.62, 14.774], [1.057, 1.199, 8.522], [6.973, 10.341, 8.533], [4.412, 6.795, 5.197], [4.245, 4.676, 7.7], [9.366, 8.758, 5.345], [4.045, 2.17, 8.283], [5.204, 1.631, 12.562], [7.913, 9.271, 5.926], [8.308, 4.665, 6.102], [7.144, 5.593, 5.298], [2.264, 9.379, 8.673], [7.159, 3.414, 12.807], [2.872, 6.86, 5.918], [5.365, 10.351, 8.175], [4.774, 6.218, 9.682], [7.734, 9.245, 7.574], [2.332, 2.137, 13.023], [6.051, 6.814, 5.712], [9.95, 3.158, 9.323], [7.751, 3.126, 6.076], [7.507, 9.349, 11.298], [9.232, 0.901, 16.31], [8.762, 6.692, 12.224], [0.757, 6.016, 17.773], [1.903, 3.441, 7.162], [3.164, 6.001, 13.605], [0.908, 4.65, 6.639], [2.276, 3.459, 9.55], [1.764, 1.096, 12.005], [0.64, 10.018, 6.656], [0.274, 8.526, 6.165], [4.538, 0.976, 7.325], [0.892, 2.525, 9.481], [1.712, 7.989, 5.527], [0.472, 6.194, 13.724], [6.247, 9.645, 17.992], [2.014, 6.076, 21.709], [7.259, 0.302, 16.602], [9.988, 2.581, 21.503], [9.115, 9.51, 11.531], [2.015, 9.577, 21.712], [4.746, 2.718, 19.399], [4.486, 6.168, 19.398], [6.695, 4.23, 16.068], [9.952, 6.007, 19.26], [0.448, 9.32, 17.9], [3.481, 9.575, 23.11], [6.145, 0.832, 22.008], [7.261, 2.584, 21.71], [4.733, 6.082, 21.526], [6.145, 7.83, 22.008], [3.415, 4.399, 19.563], [4.776, 0.829, 23.482], [5.964, 4.397, 19.81], [7.591, 4.332, 23.526], [9.861, 9.757, 19.46], [8.459, 6.137, 17.836], [0.702, 4.276, 19.757], [7.258, 9.582, 21.713], [9.651, 9.158, 14.082], [3.481, 2.575, 23.11], [8.738, 2.581, 23.09], [10.03, 7.831, 23.457], [7.59, 0.833, 23.525], [9.986, 6.08, 21.503], [3.48, 6.076, 23.108], [4.733, 9.581, 21.526], [8.7, 8.042, 19.524], [9.985, 2.456, 19.377], [2.333, 7.825, 23.526], [10.147, 3.105, 15.139], [2.333, 4.326, 23.526], [4.776, 7.827, 23.483], [0.901, 0.826, 21.991], [5.93, 6.249, 17.946], [1.981, 7.852, 18.093], [0.901, 4.326, 21.988], [5.309, 0.839, 19.885], [2.332, 0.825, 23.531], [7.103, 4.567, 18.004], [8.738, 6.08, 23.09], [2.193, 4.372, 17.929], [8.708, 3.998, 19.101], [10.031, 4.327, 23.458], [6.396, 9.69, 15.259], [10.028, 0.83, 23.458], [4.776, 4.329, 23.484], [5.931, 7.877, 19.859], [4.734, 2.582, 21.527], [4.851, 4.06, 13.813], [6.759, 1.826, 15.341], [4.698, 9.504, 19.318], [0.737, 7.68, 19.813], [2.016, 2.574, 21.712], [7.302, 7.819, 18.191], [0.9, 7.827, 21.988], [8.737, 9.58, 23.09], [4.832, 2.935, 16.148], [7.26, 6.081, 21.711], [3.21, 6.164, 17.77], [8.752, 0.845, 18.954], [7.591, 7.83, 23.525], [6.145, 4.331, 22.009], [9.986, 9.58, 21.503], [8.364, 8.821, 16.64], [0.672, 0.825, 19.933], [6.075, 2.628, 17.863], [10.315, 9.509, 16.032], [1.99, 7.994, 13.544], [3.589, 9.569, 14.108], [5.262, 0.16, 13.91], [1.117, 0.777, 15.718], [2.933, 4.032, 15.961], [7.422, 7.809, 14.426], [7.985, 3.441, 14.724], [8.846, 2.68, 11.279], [3.384, 7.873, 19.635], [3.526, 2.592, 17.833], [0.485, 2.666, 17.564], [0.912, 10.307, 12.608], [7.196, 5.36, 10.461], [4.275, 1.199, 15.498], [1.719, 4.104, 14.027], [2.9, 10.253, 15.906], [1.631, 8.505, 15.835], [8.483, 5.496, 14.43], [3.348, 9.539, 17.77]]}, "notes_on_the_results": {"known_limit": "Where our DFT code holds a lanthanide's 4f shell in the core, it uses pslibrary's PAW files with an added f projector. That projector was set by agreement with VASP, so a repeat in VASP isn't wholly independent. "}, "run_times": ["melt and quench of 2 cells with the learned potential PET-MAD, 64 runs (164 atoms): 2,202 to 6,378 s each on 4 vCPUs (AMD EPYC, Intel Xeon).", "r²SCAN relaxation in our DFT code, 128 runs (164 atoms): 132 to 704 s each on 16 vCPUs (AMD EPYC, Intel Xeon).", "HSE06 single point in our DFT code, 4 runs (164 atoms): 435 to 778 s each on 16 vCPUs (AMD EPYC)."]}